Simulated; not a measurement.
{"what": "the Si 2p and O 1s XPS lines at a defect", "defect": "a vacancy of O", "place": "3.4 Å into the amorphous SiO₂ from interface 2, Si(110) under SiO₂", "stack": "SiO₂ on Si(110)", "series": ["XPS lines: the O vacancy in a stack of SiO₂ on Si(110), by its depth at interface 2, Si(110) under SiO₂"], "model": "The clean cell has 231 atoms and is 10.9 × 11.5 Å in the plane. It repeats 19 Å of Si and 12 Å of amorphous SiO₂, with no vacuum. In the plane the Si has r²SCAN's lattice constant (a = 5.444 Å). The film is one small, fully bonded network of about 2.3 g/cm³, which stands in for the glass. The channel's atoms with one, two and three bonds to O number 10, 1 and 0 at interface 1, and 10, 0 and 0 at interface 2. The cell is one of 48 networks that were annealed by switching bonds under a model of springs, with six H atoms on chosen sorts of site. The learned potential PET-MAD relaxed the lowest, and r²SCAN chose among eight for a low energy, a clean gap, a small field in the channel and a usual density. The cell was aged until 47 anneals and pushes with PET-MAD proposed nothing that r²SCAN put 0.01 eV lower. r²SCAN then relaxed its atoms and its period. A real interface has many local structures, and this is only one.", "method": "XPS binding energies by ΔSCF in VASP 6.6.1, with plane waves to 420 eV and PAW potentials, in the screened hybrid HSE06, the meta-GGA r²SCAN and the GGA PBEsol, each self-consistent. A binding energy is the total energy with one core electron taken from one atom, less the ground state's, with the atoms held. The valence electrons relax about the hole. The hole is spherical and has no spin, and the other core electrons are frozen, so there are no multiplets, spin–orbit splittings, satellites or widths. The structures were relaxed beforehand in our DFT code's HSE06. The runs have the one k-point (¼, ¼, ¼). The electron leaves the cell, and the hole's periodic images are removed by this study's own solution of Komsa and Pasquarello's model, with the layers' calculated optical permittivities. That leaves a lone hole at its nearest interface, with the thick layer on each side going on for ever, and with any layer of under 8.5 Å between them as it is. No layer has free carriers. The defect has the lowest form that a search found near its site, from starts that were built by rule or proposed by learned potentials. It's named as it was built, and its bonds show what it became. Only a few of the added and near atoms have a hole. Most near ones were picked for a bond to an added atom or for the largest change of their potential in our DFT code, so they aren't typical. Each charge has the spin that a search for lower electronic states found in our DFT code, and keeps it with the hole. Of the charges that stayed at the defect, those given are up to three that HSE06 has lowest as the Fermi level crosses the gap of Si, with the one at its top, and the neutral one of a bare O vacancy. None under −4 was tried, and those over +4 only for some impurities and added protons. The defect's own images are removed by that model too, with static permittivities, and its cell is lined up with the clean stack at the far atoms. The PAW files are H, O and Si_GW. VASP's warning from BRMIX comes once, as a charged cell's run starts from neutral atoms' densities, and is harmless there. Where mixing didn't settle, a run went on by direct minimisation, and any error from FEXCP is that first try's.", "known_errors": "Against measurements, this study's HSE06 values (r²SCAN's at metals) were off on average by 0.32 eV (28.4%) in 55 shifts of atoms at interfaces or defects (with the right sign in 50 of the 51 of 0.3 eV or more), 0.33 eV (12.1%) in 16 shifts between layers (with the right sign in 16 of the 16 of 0.3 eV or more) and 0.42 eV (42% of a typical shift of 1 eV) in 38 lines counted from another element's or from a metal's Fermi level. Our marks are 25% with nine right signs in ten for each of the first two groups, and 0.5 eV for the third. By those, the first misses. Without GeO₂'s values, whose miss led us to change Ge's PAW file, the first group was 0.29 eV (26.6%) off, and the first misses. 49 more measured values have no calculated one. A measured peak's assignment to a bonding is itself often inferred, and some were measured on another shell, as Ga's and Ge's 3d. Of the shifts in the first two groups, Si's 36 were 0.20 eV (10.8%) off; O's 12 were 0.50 eV (32.1%) off. As a test of the frozen core, HSE06's shifts between gas molecules were set against all-electron ΔSCF in PySCF: Si 2p was, on average over 5 shifts, 0.26 eV (12%) too large; O 1s was, on average over 15 shifts, 0.02 eV (1%) off. In r²SCAN, a cell of twice the area moved six shifts in three clean stacks by up to 0.04 eV (4% of a shift of 1 eV), and a 4 × 4 mesh of k-points by up to 0.01. A shift between two layers includes this model's interface dipole. Its error can only be judged from the band offsets, which have the functional's own error too. In our DFT code's HSE06 its barrier for holes from Si into amorphous SiO₂, as a mean over its interfaces, is 0.91 eV (20%) under the median of 4 laboratories' measurements. Over this study's defects the size checks average 0.02, 0.03 and 0.07 eV at charges 0, ±1 and ±2 (about 9, 3 and 6% of the initial-state changes), though far-reaching forms have none. At ±3 and ±4, where few have one, the correction for the defect's images averages 0.4 eV (25%). No higher charge has one, so those are the least sure. ", "conventions": "A shift is positive where the binding energy is higher, and counts from a layer's mean line in the clean stack: Si 2p from that of the Si and O 1s from that of the amorphous SiO₂. A mean line is that of the layer's regular inner atoms, with their mean initial state and the mean screening of up to three of them. A shift's initial-state part is that of the core's Kohn–Sham level in the ground state, and its final-state part is the rest, which comes from how the hole is screened. Each binding energy is calculated as a difference from the same line in a gas, and put on an absolute scale by the measured Si 2p at 107.3 eV in SiH₄ (as given in Ozaki, arXiv:1607.05544, 2016) and O 1s at 539.9 eV in H₂O (as given in Huang, J. Chem. Theory Comput., 20, 7990, 2024). A shift uses no measured value. The valence edge of Si is its bulk's, at the layer's middle in the clean stack, in each functional's own bands, and a crystal's includes spin–orbit coupling. Its distance from this cell's last filled level is our DFT code's, with r²SCAN's for PBEsol. A measurement from the Fermi level is higher by that level's height over the edge. An IAO charge is an atom's charge in our DFT code's intrinsic atomic orbitals, in HSE06, without the hole. Atoms keep their numbers in the clean stack. A depth counts from the plane that divides two layers, which an interface's own atoms can lie on either side of. Both interfaces are Si(110) under SiO₂. Added atoms follow the last. A change is an atom's binding energy with the defect, less its own in the clean stack. Places in Å count from the defect's centre, with z across the layers. A size check is what a cell of twice the area, relaxed again, would add to a line's initial-state part, going by the potential at that atom in our DFT code's HSE06. The values don't include it.", "mean_lines_of_the_clean_stack": [{"line": "Si 2p", "layer": "Si", "inner_atoms": 72, "of_which_a_hole_counts_in_the_mean": 1, "shift_eV": "the zero", "Si 2p binding energy from the valence edge of Si, eV": {"HSE06": 99.14, "r²SCAN": 99.28, "PBEsol": 99.59}, "standard_deviation_of_their_initial_state_shifts_in_PBEsol_eV": 0.04, "slope_of_the_layer's_initial_state_shifts_along_z_in_PBEsol_eV_per_nm": 0.02, "part of the line that is screening by the other layers, in the continuum model, eV": 0.02}, {"line": "Si 2p", "layer": "amorphous SiO₂", "inner_atoms": 17, "of_which_a_hole_counts_in_the_mean": 3, "shift_eV": {"HSE06": 3.9, "r²SCAN": 4.02, "PBEsol": 3.65}, "Si 2p binding energy from the valence edge of Si, eV": {"HSE06": 103.04, "r²SCAN": 103.3, "PBEsol": 103.24}, "standard_deviation_of_their_initial_state_shifts_in_PBEsol_eV": 0.13, "slope_of_the_layer's_initial_state_shifts_along_z_in_PBEsol_eV_per_nm": 0.04, "part of the line that is screening by the other layers, in the continuum model, eV": -0.26}, {"line": "O 1s", "layer": "amorphous SiO₂", "inner_atoms": 34, "of_which_a_hole_counts_in_the_mean": 3, "shift_eV": "the zero", "O 1s binding energy from the valence edge of Si, eV": {"HSE06": 532.06, "r²SCAN": 532.38, "PBEsol": 532.55}, "standard_deviation_of_their_initial_state_shifts_in_PBEsol_eV": 0.11, "slope_of_the_layer's_initial_state_shifts_along_z_in_PBEsol_eV_per_nm": 0.04, "part of the line that is screening by the other layers, in the continuum model, eV": -0.22}], "the_same_atoms_in_the_clean_stack": [{"atom": "Si134", "place": "4.3 Å into the amorphous SiO₂ from interface 2", "bonds_angstrom": {"O181": 1.596, "O187": 1.606, "O178": 1.614, "O225": 1.622}, "iao_charge": 1.84, "Si 2p shift, eV": {"HSE06": 3.93, "r²SCAN": 4.05, "PBEsol": 3.66}, "parts_of_PBEsol's_shift_eV": {"initial_state": 1.38, "final_state": 2.28}}, {"atom": "Si148", "place": "2.4 Å into the amorphous SiO₂ from interface 2", "bonds_angstrom": {"O181": 1.598, "O213": 1.61, "O195": 1.615, "O221": 1.616}, "iao_charge": 1.83, "Si 2p shift, eV": {"HSE06": 3.62, "r²SCAN": 3.74, "PBEsol": 3.34}, "parts_of_PBEsol's_shift_eV": {"initial_state": 1.31, "final_state": 2.03}}, {"atom": "O214", "place": "4.9 Å into the amorphous SiO₂ from interface 2", "bonds_angstrom": {"Si133": 1.615, "Si149": 1.616}, "bond_angles_degrees": [159], "iao_charge": -0.93, "O 1s shift, eV": {"HSE06": -0.08, "r²SCAN": -0.06, "PBEsol": -0.09}, "parts_of_PBEsol's_shift_eV": {"initial_state": 0.01, "final_state": -0.1}}], "with_the_defect": [{"charge": "0", "net_spin_moment_mu_B": 0, "Fermi levels at which our DFT code's HSE06 has it lowest of the charges that stayed at the defect, in eV over the valence edge of Si where that layer comes nearest, in a gap of 1.13 eV": [0.0, 1.13], "place": "3.4 Å into the amorphous SiO₂ from interface 2", "new_bonds_angstrom": {"Si134–Si148": 2.41}, "atoms_with_a_hole": [{"atom": "Si134", "which": "1.2 Å from the defect's centre", "place": "4.0 Å into the amorphous SiO₂ from interface 2", "bonds_angstrom": {"O187": 1.622, "O178": 1.629, "O225": 1.641, "Si148": 2.411}, "iao_charge": 1.39, "Si 2p shift, eV": {"HSE06": 3.3, "r²SCAN": 3.37, "PBEsol": 3.07}, "parts_of_PBEsol's_shift_eV": {"initial_state": 1.27, "final_state": 1.8}, "change_eV": {"HSE06": -0.63, "r²SCAN": -0.69, "PBEsol": -0.59}, "parts_of_PBEsol's_change_eV": {"initial_state": -0.11, "final_state": -0.48}, "size_check_eV": -0.03}, {"atom": "Si148", "which": "1.2 Å from the defect's centre", "place": "2.6 Å into the amorphous SiO₂ from interface 2", "bonds_angstrom": {"O213": 1.622, "O195": 1.633, "O221": 1.636, "Si134": 2.411}, "iao_charge": 1.38, "Si 2p shift, eV": {"HSE06": 3.09, "r²SCAN": 3.15, "PBEsol": 2.84}, "parts_of_PBEsol's_shift_eV": {"initial_state": 1.21, "final_state": 1.63}, "change_eV": {"HSE06": -0.53, "r²SCAN": -0.59, "PBEsol": -0.5}, "parts_of_PBEsol's_change_eV": {"initial_state": -0.1, "final_state": -0.4}, "size_check_eV": -0.03}, {"atom": "O214", "which": "3.5 Å from the defect's centre", "place": "5.0 Å into the amorphous SiO₂ from interface 2", "bonds_angstrom": {"Si133": 1.613, "Si149": 1.614}, "bond_angles_degrees": [145], "iao_charge": -0.93, "O 1s shift, eV": {"HSE06": -0.19, "r²SCAN": -0.18, "PBEsol": -0.19}, "parts_of_PBEsol's_shift_eV": {"initial_state": -0.09, "final_state": -0.1}, "change_eV": {"HSE06": -0.1, "r²SCAN": -0.11, "PBEsol": -0.1}, "parts_of_PBEsol's_change_eV": {"initial_state": -0.1, "final_state": 0.0}, "size_check_eV": -0.01}], "near_atoms_angstrom": {"Si134": [-0.04, 0.95, -0.68], "Si148": [-0.03, -1.01, 0.73], "O213": [-1.26, -1.9, 0.15], "O187": [0.14, 2.27, 0.25], "O178": [1.17, 0.93, -1.77], "O225": [-1.41, 1.13, -1.56], "O195": [1.3, -1.95, 0.61], "O221": [-0.22, -0.7, 2.32], "Si149": [-2.34, -2.3, -0.98], "Si133": [-2.98, 0.66, -1.58], "O214": [-2.93, -0.95, -1.65], "Si131": [2.77, 0.85, -2.07], "Si146": [-0.51, 3.37, 1.21], "O230": [3.3, -0.61, -1.61], "Si151": [1.75, -3.4, 0.0], "O168": [-3.68, 1.25, -0.26], "Si1": [0.5, -0.75, 3.82]}, "PBEsol's initial-state changes of the near atoms' lines, with no hole, eV": {"Si134 2p": -0.11, "Si148 2p": -0.1, "O213 1s": 0.09, "O187 1s": 0.13, "O178 1s": 0.03, "O225 1s": 0.02, "O195 1s": 0.09, "O221 1s": 0.07, "Si149 2p": -0.04, "Si133 2p": -0.04, "O214 1s": -0.1, "Si131 2p": 0.04, "Si146 2p": 0.07, "O230 1s": -0.03, "Si151 2p": 0.07, "O168 1s": -0.02, "Si1 2p": 0.08}}], "agreement_of_the_functionals_on_the_changes": {"margin": 0.1, "all methods": {"on_each_atom's_sign": {"agree": 2, "disagree": 0, "too_close_to_tell": 1}, "on_each_pair's_order": {"agree": 2, "disagree": 0, "too_close_to_tell": 1}}, "r²SCAN against HSE06": {"on_each_atom's_sign": {"agree": 2, "disagree": 0, "too_close_to_tell": 1}, "on_each_pair's_order": {"agree": 2, "disagree": 0, "too_close_to_tell": 1}, "mean_difference": -0.0433, "mean_absolute_difference_as_percent_of_the_mean_size": 10.3, "mean_absolute_difference_in_changes_between_atoms_as_percent_of_their_mean_size": 9.4}, "PBEsol against HSE06": {"on_each_atom's_sign": {"agree": 2, "disagree": 0, "too_close_to_tell": 1}, "on_each_pair's_order": {"agree": 2, "disagree": 0, "too_close_to_tell": 1}, "mean_difference": 0.0233, "mean_absolute_difference_as_percent_of_the_mean_size": 5.6, "mean_absolute_difference_in_changes_between_atoms_as_percent_of_their_mean_size": 7.5}}, "median minutes for one hole on 32 CPUs, with each functional starting from the last one's orbitals": {"PBEsol": 3.0, "r²SCAN": 4.1, "HSE06": 13.6}, "run_times": ["single points of the ground state in VASP, in PBEsol, then r²SCAN, then HSE06, 2 runs (230 to 231 atoms): 1,434 to 1,461 s each on 32 vCPUs (AMD EPYC).", "single points with a core hole in VASP, in PBEsol, then r²SCAN, then HSE06, 13 runs (230 to 231 atoms): 803 to 1,596 s each on 32 vCPUs (AMD EPYC, Intel Xeon)."]}